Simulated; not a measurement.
{"formula": "KBi3O4Cl2", "space_group": "Cmcm", "property": "effective masses", "method": {"name": "r²SCAN without spin–orbit coupling or phonons, as the bare bands' conductivity masses, averaged over each edge's carriers at 300 K", "program": "The DFT code and BoltzTraP2 26.3.1", "known_error": "Without spin–orbit coupling, masses in compounds of Tl, Pb, Bi, Po or At can be far off, and in our tests on two lead chalcogenides were about four times the measured ones or more."}, "notes": ["A carrier's mass is the harmonic mean over directions.", "The distance to the next band is the least at one k-point, among the states within 0.1 eV of the edge.", "Spin–orbit coupling on its heavy atoms can change the masses markedly.", "Coordinates of k are in the reciprocal axes of the conventional cell.", "The remaining notes are on the crystal's structure and ground state.", "With spin–orbit coupling a gap in r²SCAN is usually too narrow, so it needn't be nearer the real one than the gap without."], "structure": {"cell": {"a": 5.581, "b": 12.748, "c": 11.09}, "sites": [["K", "4c", 0, 0.1185, 0.25], ["Bi", "4c", 0, 0.838, 0.25], ["Bi", "8f", 0, 0.3373, 0.0061], ["O", "16h", 0.2354, 0.2455, 0.6191], ["Cl", "4a", 0, 0, 0], ["Cl", "4c", 0, 0.4861, 0.25]], "relaxed_in": "r²SCAN", "starting_structure": "a guess, made by putting other elements into another crystal's structure, and relaxing or resizing it with learned potentials"}, "values": {"electron_mass_mₑ": 0.46, "electron_masses_by_direction_mₑ": {"along a": 0.34, "along c": 0.38, "along b": 1.0}, "electron_density_of_states_mass_mₑ": 0.49, "effective_density_of_conduction_states_at_300_K_per_cm3": 8.7e+18, "conduction_bottom_at": "Γ", "distance_to_the_next_conduction_band_eV": 0.38, "hole_mass_mₑ": 2.4, "hole_masses_by_direction_mₑ": {"along c": 2.0, "along b": 2.2, "along a": 3.1}, "hole_density_of_states_mass_mₑ": 3.7, "effective_density_of_valence_states_at_300_K_per_cm3": 1.8e+20, "valence_top_at": "near k = (0.2, 0, 0)", "distance_to_the_next_valence_band_eV": 0.0}, "ground_state": {"method": "r²SCAN", "program": "dft", "energy_above_hull_meV_per_atom": 0, "magnetic_order": "none"}, "notes_on_the_results": {"notes": ["The remaining notes are on the crystal's structure and ground state.", "Without spin–orbit coupling, a wide gap in r²SCAN of an oxide of Bi is typically within about 10% of the measured edge of absorption."]}, "run_times": {"this_property": ["r²SCAN single point with band energies, 6 runs (20 atoms, 24 k-points): from 6 s (bands at 34 k-points) to 45 s (bands at 320 k-points) on 16 vCPUs, summing to 2.4 min.", "r²SCAN single point with band energies (20 atoms, 24 k-points, bands at 1 k-point): 6 s on 4 vCPUs (AMD EPYC).", "BoltzTraP2, band interpolation and Boltzmann transport (20 atoms, 6 bands, 590 irreducible k-points): 10 s on 4 vCPUs (Intel Xeon).", "Together these used 40 vCPU-minutes."]}}